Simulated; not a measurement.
{"step": "SiF3N(CH3)2* → SiF2N(CH3)2* + F*", "face": "ZrSi₂(021)", "about": "Part of a network of reactions for the thermal atomic layer deposition of ZrSi2 on itself. The slab was cut from the crystal at rev-vdW-DF2's lattice (a = 3.698, b = 14.789, c = 3.674 Å), and is 8.9 Å thick, with its lowest 56% of atoms held and Si outermost. In rev-vdW-DF2 it had the lowest surface energy, by only 2.8%, of 36 endings of 9 low-index faces that aren't polar, each in its smallest cell, at chemical potentials midway between those of the film's equilibria with its two neighbouring solids. In rev-vdW-DF2's tests of this slab with Cl, CO and an adatom, a finer k-mesh than the energies' moved an energy of adsorption by up to 0.02 eV (1.3%), a wider cell (where the site was the same) by 0.03 eV (2.3%), and more held layers by 0.10 eV (7.1%), where the percentages are of those energies' mean size. By rev-vdW-DF2's static energies this ending would take up more Si even at the film's Si-poor limit, so a lone fragment here binds to a face that would probably be partly covered.", "method": "Plane-wave PAW DFT in our DFT code. rev-vdW-DF2 made the structures and vibrations, from starts that learned potentials proposed, and r²SCAN+rVV10, optB88-vdW and RPBE are single points on those structures. optB88-vdW is close kin to rev-vdW-DF2, so their agreement shows little, and RPBE has no dispersion, so it binds large fragments too weakly. A star marks what is adsorbed. Each fragment is alone in its cell on a clean face, where a film that grows is crowded and rough. Energies are electronic, with no zero-point energy unless they say so. The slab is Zr18Si36, with its lowest 30 atoms held, in a cell of 0.92 nm² by 27.5 Å, with a dipole correction. Its k-mesh is 2×2 shifted for structures and 3×3 for energies, which are extrapolated from a Gaussian smearing of 0.2 eV. Each energy had a search for lower electronic states. rev-vdW-DF2's also tested for a magnet, and the other methods have spin only where it found one. Wavenumbers are with the slab held still, so by the reduced mass the stretch of a bond to one of its atoms is too low, by up to about half where that atom is much the lighter. Reactants and products are each at their lowest found, and apart, from runs that aren't among those timed here. For a metal complex that any cycle doses, a whole silane, H2, O2, O3 and N2O, that is only among the forms in which it lands from the gas. Free molecules and solids were relaxed in rev-vdW-DF2 too, in cells and meshes of their own, and each method has one cutoff for them and the slab. Atoms count as bonded within 1.22 times the sum of their covalent radii plus 0.1 Å, and hollows of different stacking aren't told apart.", "search": "The learned potential PET-MAD began 18 scans and 40 guesses with the bonds half made, and refined the lowest, which it also tried at 24 other places. Another learned potential climbed from 32 copies of the lowest tops. DFT tried 3 of the lowest paths, and a lower one may exist. Moves between sites and conformers are taken to be faster than the step. One calculator jumped between all these structures, which is the likely cause of any warning on its trajectory's energy.", "known_errors": ["Against 15 barriers of small molecules on Ru, Rh, Ir and NiAl, derived from measurements (three are those of functionals that match molecular beams, one of them RPBE), the mean absolute error was 0.41 eV (46% of the mean size) in rev-vdW-DF2, 0.50 (55%) in r²SCAN+rVV10, 0.35 (39%) in optB88-vdW and 0.16 (18%) in RPBE. On average rev-vdW-DF2 put the 7 from the gas 0.56 eV (77%) too low, the 5 splittings on the surface 0.29 eV (31%) too low and the 3 recombinations 0.28 eV (22%) too high. In rev-vdW-DF2, 29 differences between them of over 0.2 eV (0.87 on average) were 58% off, and 86% had the right sign. So rev-vdW-DF2 missed our pass mark (0.2 eV and 25%, with differences under 50% off and 85% right in sign). RPBE met it. Trends between faces are barely tested. No measured case had a halogen, a precursor or a large ligand, or was on Mo or a silicide.", "A random 162 steps were searched again on PET-MAD alone, about three times as hard and from another seed. In rev-vdW-DF2 its top was over 0.1 eV lower (about 14% of a typical barrier) in 24, and that much higher in 11. Only 10 of the lower ones were converged saddles that lead to the products, and those were at most 0.5 eV lower.", "As a test of the program alone, VASP made r²SCAN+rVV10 single points on the same structures for 1099 steps of smaller fragments without spin. Its barriers differed from our DFT code's by a mean 0.004 eV (0.6% of their mean size), and by at most 0.03."], "outcome": "The top is a saddle that was converged on DFT's forces, with a negative curvature along its mode. DFT relaxations from its two sides gave the structures before and after it. Those could stop at 0.05 eV/Å, so either may be a shelf and no true minimum.", "top_above_the_reactants_eV": {"rev-vdW-DF2": 0.42, "r²SCAN+rVV10": 0.42, "optB88-vdW": 0.42, "RPBE": 0.69, "range": "0.27 eV, 55% of their mean size (0.00 eV without RPBE)"}, "top_above_the_free_molecule_eV": {"rev-vdW-DF2": -0.09, "r²SCAN+rVV10": -0.12, "optB88-vdW": -0.19, "RPBE": 0.9, "range": "1.09 eV, 335% of their mean size (0.10 eV without RPBE)", "signs": "differ, but only by RPBE's"}, "reaction_energy_eV": {"rev-vdW-DF2": -0.69, "r²SCAN+rVV10": -0.8, "optB88-vdW": -0.65, "RPBE": -0.38, "range": "0.42 eV, 67% of their mean size (0.15 eV without RPBE)", "signs": "agree"}, "rates": {"about": "By transition-state theory, at kT/h over the highest in free energy of the top and the two sides, with no tunnelling, diffusion or count of equivalent paths. Where two fragments meet, a constant is per site, and is to be multiplied by both coverages. The adsorbate's atoms vibrate harmonically on a rigid slab, with imaginary modes and those under 50 cm⁻¹ raised to that, which understates the entropy of what is loosely bound.", "°C": [200, 300, 400], "forward": {"rev-vdW-DF2_zero_point_change_to_the_top_eV": -0.04, "rev-vdW-DF2_prefactor_over_the_top_at_300_°C_per_s": "1.1e+12", "log10_rate_constant_per_s": {"rev-vdW-DF2": [8.0, 8.7, 9.3], "r²SCAN+rVV10": [8.0, 8.7, 9.2], "optB88-vdW": [7.9, 8.7, 9.2], "RPBE": [5.1, 6.3, 7.2], "range": [2.9, 2.4, 2.1], "range_without_RPBE": [0.1, 0.0, 0.1]}}, "backward": {"rev-vdW-DF2_zero_point_change_to_the_top_eV": 0.0, "rev-vdW-DF2_prefactor_over_the_top_at_300_°C_per_s": "3.0e+12", "log10_rate_constant_per_s": {"rev-vdW-DF2": [0.7, 2.7, 4.2], "r²SCAN+rVV10": [-0.5, 1.8, 3.4], "optB88-vdW": [1.1, 3.0, 4.4], "RPBE": [1.1, 3.1, 4.5], "range": [1.6, 1.3, 1.1], "range_without_RPBE": [1.6, 1.2, 1.0]}}, "from_the_gas": {"about": "Of an ideal gas that is trapped at every collision, and then either leaves or takes this step, on 15 sites a nm².", "collisions_per_site_and_s_at_10_Pa": [7100.0, 6500.0, 6000.0], "log10_chance_per_collision": {"rev-vdW-DF2": [-3.9, -3.9, -3.9], "r²SCAN+rVV10": [-3.6, -3.7, -3.7], "optB88-vdW": [-2.8, -3.0, -3.2], "RPBE": [-14.4, -12.6, -11.3], "range": [11.6, 9.6, 8.1], "range_without_RPBE": [1.1, 0.9, 0.7]}}}, "in_rev-vdW-DF2": {"apart": {"SiF3N(CH3)2*": "no bond to the slab", "SiF2N(CH3)2*": "Si to 1 Si and 1 Zr; F to 1 Zr", "F*": "F to 1 Si and 1 Zr"}, "along_the_path": {"before": {"eV_against_the_top_on_the_structures_mesh": -0.37, "parting_Si10–F13_Å": 1.62, "bonded": "F to 1 Zr"}, "top": {"eV_against_the_top_on_the_structures_mesh": 0.0, "parting_Si10–F13_Å": 1.72, "bonded": "Si to 1 Si; F to 1 Zr"}, "after": {"eV_against_the_top_on_the_structures_mesh": -0.31, "parting_Si10–F13_Å": 2.62, "bonded": "Si to 1 Si; F to 1 Zr"}}, "at_the_top": {"bonds_to_the_slab_Å": {"Si10–Si(s)": [2.73], "F13–Zr(s)": [2.33]}, "own_bonds_Å": {"C1–N5": 1.45, "N5–C6": 1.46, "N5–Si10": 1.7, "Si10–F11": 1.61, "Si10–F12": 1.63, "Si10–F13": 1.72}, "bader_charge_e": -0.29, "bader_charges_e": {"C1": 0.35, "N5": -1.45, "C6": 0.34, "Si10": 3.02, "F11": -0.85, "F12": -0.88, "F13": -0.89}, "work_function_eV": {"clean": 4.95, "with_it": 4.97}, "d_band_centre_of_the_bonded_atoms_when_clean_eV": 1.31, "largest_move_of_a_slab_atom_Å": 0.13, "wavenumbers_cm-1": "95i 35 45 54 75 87 118 139 167 192 215 244 303 305 321 391 432 533 666 798 822 991 1058 1074 1120 1168 1280 1395 1417 1421 1429 1442 1466 2824 2859 2936 2941 3024 3029", "structure_Å": "C1 0.00 0.00 2.79; H2 -0.25 -0.76 2.02; H3 -0.02 -0.50 3.77; H4 1.02 0.35 2.60; N5 -0.94 1.11 2.77; C6 -2.31 0.72 3.09; H7 -2.70 -0.02 2.36; H8 -2.34 0.26 4.09; H9 -2.97 1.59 3.09; Si10 -0.57 2.63 2.10; F11 -0.74 3.80 3.19; F12 1.05 2.75 1.97; F13 -2.03 3.15 1.34; Si(s) -0.09 1.83 -0.48; Zr(s) -2.36 3.40 -0.95"}}, "notes": ["SiF3N(CH3)2* is taken as it lands from the gas, with no full bond from its Si to the slab. A form with one may be much lower, and may be the one in which it lands on another face.", "In RPBE the reactant lies above the free molecule at this structure, so that method's rates here mean little."], "run_times": ["a search for a fragment's poses with the learned potential PET-MAD (67 atoms): 498 s on 16 vCPUs (Intel Xeon).", "a search for a step's saddles with the learned potential PET-MAD (67 atoms): 1,442 s on 16 vCPUs (AMD EPYC).", "rev-vdW-DF2 search for a saddle and its ends in our DFT code, with the learned potential PET-MAD choosing the steps, 2 runs (67 atoms): 314 to 550 s each on 16 vCPUs (AMD EPYC).", "rev-vdW-DF2 relaxation of a slab in our DFT code (54 atoms): 18 s on 16 vCPUs (AMD EPYC).", "rev-vdW-DF2 single point on a slab in our DFT code, with a search for lower electronic states, 3 runs (54 to 67 atoms): 10 to 330 s each on 16 vCPUs (AMD EPYC, Intel Xeon).", "r²SCAN+rVV10 single point on a slab in our DFT code, with a search for lower electronic states, 2 runs (54 to 67 atoms): 105 to 227 s each on 16 vCPUs (Intel Xeon).", "optB88-vdW single point on a slab in our DFT code, with a search for lower electronic states, 2 runs (54 to 67 atoms): 67 to 75 s each on 16 vCPUs (Intel Xeon).", "RPBE single point on a slab in our DFT code, with a search for lower electronic states, 2 runs (54 to 67 atoms): 25 to 42 s each on 16 vCPUs (Intel Xeon).", "searches for saddles and their ends with a learned potential, and not DFT (67 atoms): 18 s on one shared H100.", "rev-vdW-DF2 force constants of an adsorbate by finite differences in our DFT code, 3 runs (67 atoms): 300 to 716 s each on 16 vCPUs (AMD EPYC, Intel Xeon)."]}